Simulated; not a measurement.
{"formula": "Mg8ZnGa2", "space_group": "C2/m", "property": "Bader charges", "method": {"name": "r²SCAN, with Bader's analysis of the density", "program": "our DFT code", "known_error": "In our tests on over 100 crystals, our DFT code's and VASP's mean charges of an element differed by 0.01 e in the median, and by about 0.3 e at most, in perchlorates, where our DFT code's match a calculation with all the electrons."}, "notes": ["Sites are numbered by element in the order of the structure's list, and are given only where an element's atoms differ by 0.05 e or more.", "A Bader charge is not an oxidation state: in a salt it's usually smaller, and in an alloy it also counts how the atoms share the space.", "Our own script averages the atoms' charges, and gives any maximum of the density on a bond between two like atoms of a non-metal or metalloid to those atoms.", "Electrons between the atoms, as in an electride, count as an atom's unless the density has a maximum there."], "structure": {"cell": {"a": 15.764, "b": 4.564, "c": 6.719, "beta": 113.09}, "sites": [["Mg", "4i", 0.0958, 0, 0.4467], ["Mg", "4i", 0.1659, 0, 0.9365], ["Mg", "4i", 0.3101, 0, 0.7235], ["Mg", "4i", 0.4761, 0, 0.2172], ["Zn", "2a", 0, 0, 0], ["Ga", "4i", 0.3207, 0, 0.321]], "relaxed_in": "r²SCAN", "starting_structure": "a calculated one from the Alexandria database"}, "values": {"mean_charges_e": {"Mg": 1.34, "Zn": -3.6, "Ga": -3.54}, "charges_of_unlike_sites_e": {"Mg1": 1.27, "Mg2": 1.4, "Mg3": 1.32, "Mg4": 1.35}, "mean_basin_volumes_Å3": {"Mg": 9.0, "Zn": 50.1, "Ga": 50.0}}, "ground_state": {"method": "r²SCAN", "program": "our DFT code", "energy_above_hull_meV_per_atom": 33, "magnetic_order": "none"}, "run_times": {"this_property": ["Our DFT code, r²SCAN single point with Bader charges (11 atoms, 432 k-points): 15 s on 16 vCPUs (AMD EPYC)."]}}